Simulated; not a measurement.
{"formula": "Sr(SCN)2", "space_group": "C2/c", "property": "point defect", "of": {"defect": "Sr vacancy"}, "method": {"name": "HSE06 supercell at one k-point, with the atoms held where r²SCAN left them after a search in PBEsol, and corrected for its size", "program": "VASP 6.6.1, with our DFT code for the band gap and the permittivities, and pydefect 0.10.1 for the correction", "known_error": "This sort of defect wasn't checked systematically, but donors' levels deeper than 0.1 eV were 0.3 eV from measured ones on average, and anion vacancies' 0.5 eV; it binds localised holes less deeply than our study in r²SCAN, by up to 2 eV in the widest gaps."}, "notes": ["Charges from +4 to −2 were calculated, in a supercell of 56 atoms whose images lie 10.5 Å apart. There, at one mean-value k-point, away from Γ, VASP relaxed 47 defect structures with PBEsol, and then, with r²SCAN, the best at each charge that the defect held. A relaxation stops, often at its first step in the second functional, once it is predicted to gain under 4 meV more in the first or 8 meV in the second, and that gain is counted. One that runs out of steps may have up to 50 meV left. The size correction (after Kumagai and Oba) uses a static permittivity of 5.4 to 6.9 by axis.", "Only the nearest neighbours are listed, so longer bonds may be left out.", "The remaining notes are on the crystal's structure and ground state.", "The gap in r²SCAN is typically 20 to 30% too narrow, by our tests."], "caution": "Some of these results are doubtful; see the notes after them.", "structure": {"cell": {"a": 10.012, "b": 6.613, "c": 8.127, "beta": 90.42}, "sites": [["Sr", "4e", 0, 0.095, 0.25], ["C", "8f", 0.1182, 0.3594, 0.8957], ["N", "8f", 0.0592, 0.2187, 0.9467], ["S", "8f", 0.2012, 0.4502, 0.3228]], "relaxed_in": "r²SCAN", "starting_structure": "a measured one from the Crystallography Open Database"}, "values": {"host_band_gap_eV": 5.01, "stable_charges": [0, -2], "further_charges_may_be_stable": true, "transition_levels": [{"charges": "0/-2", "above_valence_band_eV": 1.41, "below_conduction_band_eV": 3.6}]}, "ground_state": {"method": "r²SCAN", "program": "our DFT code", "energy_above_hull_meV_per_atom": 144, "magnetic_order": "none"}, "notes_on_the_results": {"notes": ["VASP then ran HSE06 on three of the defect's structures and on the perfect cell, with the atoms held. Those are the states that were stable in r²SCAN or might become so, and the hybrid hasn't tested any other charge. The valence-band top is the perfect cell's highest level, moved by r²SCAN's step from its k-point to the true top, and the gap of 5.0 eV is HSE06's by our DFT code.", "As the Fermi level rises through the gap, the defect's charge goes from 0 to −2. (0/−2) lies 1.41 eV above the valence-band top and 3.60 eV below the conduction-band bottom. It takes more than one electron at once, but there the charge −1 lies 0.01 eV higher, so near that a negative U isn't shown. No positive state was found to be stable in the gap.", "Counting from the valence-band top, the study from r²SCAN's energies, in the same gap, has (0/−1) unsettled at 0.62 eV; (−1/−2) at 1.98 eV. That study's energy at a charge of −1 isn't plain r²SCAN's, whose self-interaction tends to spread a carrier. The trapped hole's energy is taken from its orbital, as calculated in the same structure without that carrier.", "At a charge of −2, its 4 nearest N (at first 2.68 Å away) move about 0.45 Å outwards, and its 4 nearest S (at first 3.15 to 3.20 Å away) move by under 0.05 Å on average. At a charge of 0, one N atom nearby moves 2.7 Å, and then has 1 C at 1.20 Å.", "At a charge of 0, HSE06 leaves a force of 0.9 eV/Å, net of any in the perfect cell, on an atom, so that state might gain up to some tenths of an eV by relaxing. With self-interaction taken out, the study in r²SCAN traps a hole 1.98 eV from the valence-band top, at a charge of −1. Methods can differ by half an eV or more on such a carrier, even on one structure.", "At a charge of +2 and 0 at least one starting structure didn't settle, or rearranged the whole cell, and is left out. At a charge of 0 or above, the vacancy's holes can bond the anions around it in many ways. So further starting structures brought those anions together, or moved one towards the empty site. The most promising new structures, if any, were also relaxed in r²SCAN, and count where it finds them clearly lower. A still lower one isn't ruled out. At a charge of +2, r²SCAN's own state would be stable. It is left out, since this method can't put a further hole's energy on the same footing as the trapped first one's, so the defect may well turn positive.", "HSE06 often makes so wide a gap too narrow, by a few tenths of an eV or, in the widest, by over 2 eV, so levels may lie further from one edge or both than is given, and one just inside the true gap may be missed."]}, "run_times": {"this_property": ["Our DFT code, r²SCAN single point (14 atoms, 45 k-points): 9 s on 4 vCPUs (AMD EPYC).", "Our DFT code, HSE06 single point with band energies (14 atoms, 24 k-points, bands at 8 k-points): 95 s on 16 vCPUs (AMD EPYC).", "Our DFT code, r²SCAN single point with band energies (14 atoms, 75 k-points, bands at 4 k-points): 10 s on 4 vCPUs (AMD EPYC).", "Our DFT code, r²SCAN DFPT Γ-point phonons, permittivity and Born charges with their ground state (14 atoms, 45 k-points, further k-points of its own for the field's response): 19 s on 16 vCPUs (AMD EPYC).", "pydefect, finite-size charge corrections, 47 runs: 1 to 8 s each on 4 vCPUs, summing to 2.2 min.", "Its runs, timed or not, include those on the perfect crystal, and the semilocal search for the defect's structures."]}}